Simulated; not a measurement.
{"formula": "C8H6Br2Cl2CuN4", "space_group": "P2_1/c", "property": "refractive index and optical absorption", "method": {"name": "r²SCAN+rVV10 by independent particles, moved to HSE06's gap, without excitons, local fields, phonons or spin–orbit coupling", "program": "dft", "known_error": "We have no test on magnets, and in our tests on 54 other crystals with direct gaps over 1.2 eV, it missed the refractive index measured below the gap by 3% on average."}, "notes": ["The onsets share the error of HSE06's gap. In our tests on 44 magnetic insulators of 3d metals, HSE06 missed the measured gap, mostly an edge of absorption, by 0.7 eV on average, and was usually too wide.", "The remaining notes are on the crystal's structure and ground state.", "r²SCAN binds monovalent Cu in halides too weakly against divalent Cu and the metal, by 0.3 to 0.5 eV for each Cu atom in our tests against measurement. So it makes the real CuCl, CuBr and CuI unstable, and halides with less Cu too stable.", "Without a U, the gap in r²SCAN+rVV10 of a compound with moments on an open d shell can be several times too narrow.", "r²SCAN+rVV10 can choose the wrong magnetic order, or give one to a crystal that really has none."], "caution": "Some of these results are doubtful; see the notes after them.", "values": {"refractive_index_at_long_wavelengths": 1.87, "electronic_permittivity": 3.48, "refractive_index_at_589_nm": 1.93, "refractive_index_at_589_nm_by_polarisation": {"perpendicular to the bc plane": 1.77, "along c": 1.96, "along b": 2.05}, "birefringence_at_long_wavelengths": 0.275, "birefringence_at_589_nm": 0.281, "abbe_number": null, "onset_of_direct_absorption_at_1_per_μm_eV": 2.75, "onset_above_band_gap_eV": 0.09, "onset_of_direct_absorption_at_10_per_μm_eV": 4.18, "direct_absorption_at_589_nm_per_μm": 0, "efficiency_of_an_ideal_solar_cell_0.5_μm_thick_by_direct_absorption_percent": 6.6}, "structure": {"cell": {"a": 3.821, "b": 9.99, "c": 15.998, "beta": 97.86}, "sites": [["Cu", "2a", 0, 0, 0], ["C", "4e", 0.0057, 0.1236, 0.8322], ["C", "4e", 0.0133, 0.7279, 0.7257], ["C", "4e", 0.14, 0.7296, 0.0674], ["C", "4e", 0.1698, 0.6294, 0.1285], ["N", "4e", 0.0523, 0.6468, 0.5883], ["N", "4e", 0.1009, 0.6479, 0.206], ["H", "4e", 0.0434, 0.2114, 0.7105], ["H", "4e", 0.0695, 0.0225, 0.8152], ["H", "4e", 0.1867, 0.7117, 0.0032], ["Br", "4e", 0.435, 0.1324, 0.0882], ["Cl", "4e", 0.3026, 0.029, 0.6023]], "relaxed_in": "r²SCAN+rVV10", "starting_structure": "a measured one from the Crystallography Open Database"}, "ground_state": {"method": "r²SCAN+rVV10", "program": "dft", "energy_above_hull_meV_per_atom": 286, "magnetic_order": "antiferromagnetic"}, "notes_on_the_results": {"notes": ["Every transition is moved up by 1.49 eV, which makes the least direct gap 2.69 eV, as in HSE06. The band gap in HSE06 is 2.65 eV, and without phonons nothing is absorbed between the two.", "The transition across r²SCAN+rVV10's least direct gap is forbidden or nearly so: its Kane energy 2|p|²/m is under 0.01 eV. The first transition at that point whose mean Kane energy is 1 eV or more lies 1.70 eV higher.", "Some polarisation reaches 1 per μm at 2.71 eV, and at 3.32 eV all of them do, a spread of 0.60 eV. The first polarisation lies along a and the last at 21° from c, 59° apart. In between, the strongest absorption falls back to 0.22 per μm, at 3.22 eV.", "Up to 10 eV, the mean ε₂, smoothed, has 7 peaks, of which the lowest in energy and the most prominent are 0.28 at 2.9 eV, 5.1 at 5.6 eV, 4.4 at 6.7 eV and 4.2 at 8.4 eV.", "The mean index rises by 0.0638 from 656 to 486 nm, for an Abbe number of 14.6, which doesn't count, since the crystal absorbs at or near those wavelengths.", "Sunlight (AM1.5G) offers 4.5 mA/cm² above the band gap of 2.65 eV, of which a film 500 nm thick on a mirror, with no reflection at its front, absorbs 3.1. With only the radiative loss of a perfect absorber with that gap, a film's efficiency would be 6.6%. That is as uncertain as the absorption near the edge.", "The shift exceeds the gap that it corrects, so the strength of the absorption near the edge is uncertain. Where that absorption is strong, the index is uncertain too, even at long wavelengths. In a magnet one shift for all transitions is crude, and those within an ion's own shell, which colour many such crystals, are missing. Local fields would lower the index and the absorption most for light polarised perpendicular to its chains."]}, "run_times": {"this_property": ["HSE06 single point with band energies (92 atoms, 4 k-points, bands at 6 k-points, spin-polarised): 2.4 min on 32 vCPUs (AMD EPYC).", "r²SCAN+rVV10 single point with independent-particle optics, 2 runs (92 atoms, 36 k-points, spin-polarised): 3.2 min (1 k-point for the optics, 115 empty bands) and 81 min (262 empty bands) on 16 vCPUs (AMD EPYC).", "Together these used 24 vCPU-hours."]}}